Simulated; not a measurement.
{"formula": "V6RuSi", "space_group": "Pm-3", "property": "Bader charges", "method": {"name": "r²SCAN, with Bader's analysis of the density", "program": "our DFT code", "known_error": "In our tests on over 100 crystals, our DFT code's and VASP's mean charges of an element differed by 0.01 e in the median, and by about 0.3 e at most, in perchlorates, where our DFT code's match a calculation with all the electrons."}, "notes": ["A Bader charge is not an oxidation state: in a salt it's usually smaller, and in an alloy it also counts how the atoms share the space.", "Our own script averages the atoms' charges, and gives any maximum of the density on a bond between two like atoms of a non-metal or metalloid to those atoms.", "Electrons between the atoms, as in an electride, count as an atom's unless the density has a maximum there."], "structure": {"cell": {"a": 4.71}, "sites": [["V", "6f", 0.2503, 0, 0.5], ["Ru", "1a", 0, 0, 0], ["Si", "1b", 0.5, 0.5, 0.5]], "relaxed_in": "r²SCAN", "starting_structure": "a calculated one, made by putting other elements into a structure from the Materials Project or the Crystallography Open Database and relaxing it with the learned potential PET-OMat"}, "values": {"mean_charges_e": {"V": 0.58, "Ru": -2.02, "Si": -1.45}, "mean_basin_volumes_Å3": {"V": 11.0, "Ru": 20.3, "Si": 17.9}}, "ground_state": {"method": "r²SCAN", "program": "our DFT code", "energy_above_hull_meV_per_atom": 33, "magnetic_order": "none"}, "run_times": {"this_property": ["Our DFT code, r²SCAN single point with Bader charges (8 atoms, 864 k-points): 22 s on 4 vCPUs (AMD EPYC)."]}}